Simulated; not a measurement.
{"formula": "ScNiAl", "space_group": "Pnma", "property": "orbital make-up of the electronic states", "method": {"name": "r²SCAN, with Löwdin's projections of the states", "program": "our DFT code", "known_error": "In our tests on 61 crystals, our DFT code and VASP agreed within 0.05 eV on a centre and 1 point on a share nine times in ten, but another choice of orbitals often changes a share by 10 to 60% of itself, and typically moves a centre by 0.1 eV, or by 0.3 for an early metal's d and 0.7 for a metal's p."}, "notes": ["Our DFT code projects the states on free atoms' orbitals, made orthogonal by Löwdin's method, and our own script averages over energy, so counts and shares are approximate.", "A shell's centre is the mean energy of the middle 80% of its filled states, over all its element's atoms, and its marks are the means around their 10% and 90% points. Its count includes its share of the bonds, so a formally empty shell has one too.", "Energies are from the Fermi level, and states are counted down to −12 eV, or −17 for Sc 3d and Al 3p. A shell may have gaps between its marks, so its centre is a mean and needn't be a level. Weight in a distant band can pull a mark far out, and the centre too.", "Densities of states are of both spins, and are converged to about 5%, except beside narrow peaks and in dips. Those at the Fermi level are averaged over about 0.1 eV, so beside a steep edge they take in its tail.", "The rest of the states lies in shells that aren't named, such as most elements' outer s, or in no orbital, as between the atoms. Most metals' empty p shells aren't projected on, so their neighbours' counts and shares take in part of that weight.", "The d shell of Sc is wide enough to take in part of the neighbours' states, so its weight in the filled states and at the Fermi level can be too high."], "structure": {"cell": {"a": 6.268, "b": 4.122, "c": 7.321}, "sites": [["Sc", "4c", 0.0317, 0.25, 0.177], ["Ni", "4c", 0.2625, 0.25, 0.8786], ["Al", "4c", 0.1439, 0.25, 0.5592]], "relaxed_in": "r²SCAN", "starting_structure": "a calculated one from the Open Quantum Materials Database"}, "values": {"filled_shells": {"Sc 3d": {"electrons_per_atom": 1.9, "centre_eV": -2.1, "lower_mark_eV": -4.8, "upper_mark_eV": -0.4}, "Ni 3d": {"electrons_per_atom": 8.9, "centre_eV": -2.28, "lower_mark_eV": -3.2, "upper_mark_eV": -1.4}, "Al 3p": {"electrons_per_atom": 2.6, "centre_eV": -3.0, "lower_mark_eV": -6.1, "upper_mark_eV": -0.6}}, "states_at_the_fermi_level_per_eV_per_atom": 0.45, "mean_states_per_eV_per_atom_in_ranges_from_the_fermi_level": {"−1.5 to 0 eV": 0.57, "−0.3 to 0 eV": 0.4, "0 to 0.3 eV": 0.57, "0 to 1.5 eV": 0.79}, "shares_at_the_fermi_level_percent": {"Sc 3d": 40, "Al 3p": 26, "Ni 3d": 19, "the rest": 15}, "states_at_the_fermi_level_per_eV_per_atom_of_its_element": {"Sc 3d": 0.54, "Ni 3d": 0.26, "Al 3p": 0.34}}, "ground_state": {"method": "r²SCAN", "program": "our DFT code", "energy_above_hull_meV_per_atom": 0, "magnetic_order": "none"}, "notes_on_the_results": {"notes": ["Within 1.5 eV of the Fermi level the density of states, per eV and atom and averaged over about 0.1 eV, is highest (1.31) at +1.15 eV. Within 1.5 eV of the Fermi level it is lowest (0.39) at −0.20 eV."]}, "run_times": {"this_property": ["Our DFT code, r²SCAN single point with density of states (12 atoms, 270 k-points, 1,584-point k-mesh for the density of states): 21 s on 16 vCPUs (AMD EPYC)."]}}